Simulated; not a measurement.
{"property": "adsorption energy", "adsorbate": "SiH2(NEt2)2", "adsorbate_name": "bis(diethylamino)silane", "adsorbate_formula": "C8H22N2Si", "surface": "bare W(110)", "series": ["Adsorption of the disubstituted silanes, SiH2X2, on bare W(110), changing the group X", "Adsorption of SiH2(NEt2)2 on the close-packed faces of bare metals, changing the metal", "Adsorption of SiH2(NEt2)2 on the metals, nitrides and oxides that meet in selective deposition, changing the surface"], "definition": "The energy of the slab with one adsorbate, less those of the relaxed clean slab and the free adsorbate, so that a negative one means binding. It has no zero-point, thermal or spin–orbit term.", "method": "Plane-wave PAW DFT, with a dipole correction and Gaussian smearing of 0.2 eV, extrapolated to none. r²SCAN+rVV10 relaxed the slabs at a cutoff of 570 eV with a shifted 2×2 mesh, and their energies are single points with a shifted 3×3 mesh. rev-vdW-DF2 and vdW-DF2 each relaxed the lowest structure and its references again, with no search of its own (so a looser form may be lower in it) and with the slab scaled to its own lattice, at 510 eV (570 for vdW-DF2). The free adsorbate is in a box, at Γ with 0.01 eV of smearing, relaxed from a conformer that the learned potential OrbMol chose. The DFT code's cutoffs are the middle of a smooth edge, and its single points have its search for lower electronic states. The slab's runs have no spin.", "slab": "The slab was cut from the bulk crystal, with 4 atomic layers. The lowest 2 are held at the bulk's places. Its pattern was then repeated in a wider cell. Its cell has 84 W, and one adsorbate on one side, which is 0.67 per nm².", "search": "The learned potential PET-MAD with D3 and another learned potential proposed poses from 240 starts and 48 further moves. DFT took a few steps in 9 trials, and went on to relax 5. The search was for the whole molecule, and didn't look for its reactions, whose products may lie much lower. Starts were put in contact, so a barrier may lie between the gas and a structure here.", "known_errors": "Against 16 measured energies of NH₃ and small organic molecules on Cu, Ag, Au and Pt, r²SCAN+rVV10 failed our check. It missed them by 0.22 eV on average (31% of their mean), always binding too strongly, and changes between like cases by 0.22 eV (42%). The other methods' errors in the energies were 11% in rev-vdW-DF2, 34% in vdW-DF2 and 55% in RPBE (4 cases). None of those adsorbates had Si. Against the RPA on its own structures, on Cu, Ru, Mo and TiN, r²SCAN+rVV10 bound molecules more strongly by 0.42 eV on average (44%, in 38 cases), and atoms and radicals by 0.45 eV (12%, in 17). rev-vdW-DF2 did so by 21% and 13%. In 70 random cases, two searches that were at least as thorough as this one differed by over 0.05 eV in five (by up to 1.2 eV, or about 50%), and in a sixth only one of them found a minimum with the molecule whole. So a lower structure is missed in a few per cent or more. In 25 cases, 1.3 to 2 times the area moved the energy by 0.02 eV on average (1%), and 0.19 at most. On ten metallic faces two more held layers moved CO's and O's energies by 0.06 eV on average (2%), and by 0.13 at most.", "adsorption_energy_eV": {"r²SCAN+rVV10": -4.03, "rev-vdW-DF2": -3.54, "vdW-DF2": -2.01}, "agreement": "The 3 functionals agree on the sign. They span 2.02 eV, or 50% of r²SCAN+rVV10's value.", "lower_product_from_another_start": {"about": "So in r²SCAN+rVV10 the whole adsorbate is at best metastable. The barrier to this wasn't calculated and may be high, and other products may lie lower.", "binding": "It is split into C8H21N2Si (bonded to the surface's W) and H (bonded to the surface's W). Within the adsorbate 1 C–H bond opened.", "energy_from_the_same_zero_eV": {"r²SCAN+rVV10": -4.36, "rev-vdW-DF2": -3.74, "vdW-DF2": -1.93}}, "log10_of_the_desorption_rate_per_s": {"about": "Only an estimate, which takes the binding energy for the barrier. Its prefactor of 1e16 per second is assumed, and could be off by two or three powers of ten. Each 0.1 eV of error in the energy is about another, and r²SCAN+rVV10 mostly binds too strongly, so the true rate is probably higher, and may lie outside the range. A reaction may come first.", "150 °C": {"r²SCAN+rVV10": -32, "range_over_the_functionals": [-32, -8]}, "300 °C": {"r²SCAN+rVV10": -19, "range_over_the_functionals": [-19, -2]}}, "in_r²SCAN+rVV10": {"geometry": {"about": "A bond here is a distance within 0.4 Å of the sum of two covalent radii, or 0.3 Å with H.", "binding": "Its Si is bonded to 2 W of the surface; 2 of its H are each bonded to 1 W of the surface; 1 of its N is bonded to 1 W of the surface.", "bonds_to_the_surface": {"adsorbate Si (which had bonds to 2 H and 2 N) to surface W": {"ang": [2.53, 2.57], "bond_index_ICOBI": [0.39, 0.36]}, "adsorbate H (which had bonds to 1 Si) to surface W": {"ang": [1.81, 1.82], "bond_index_ICOBI": [0.31, 0.32]}, "adsorbate N (which had bonds to 2 C and 1 Si) to surface W": {"ang": [2.34], "bond_index_ICOBI": [0.38]}}, "height_of_its_lowest_Si_over_the_outermost_W_ang": 2.01, "its_most_changed_bonds_free_and_adsorbed_ang": {"Si–H": [[1.489, 1.694], [1.491, 1.691]], "Si–N": [[1.713, 1.854], [1.711, 1.727]], "C–N": [[1.455, 1.493], [1.457, 1.493], [1.455, 1.464], [1.458, 1.465]]}, "angles_free_and_adsorbed_deg": {"at its bonded N": [[116.0, 119.4, 124.5], [109.7, 114.9, 115.8]]}, "largest_move_in_the_slab_but_for_H_ang": {"W": 0.13}, "shortest_distance_to_its_periodic_images_ang": 5.87}, "parts_of_the_energy_eV": {"straining_the_slab": 0.2, "straining_the_adsorbate": 2.03, "between_its_periodic_images_without_the_slab": -0.01, "joining_the_two_in_those_shapes": -6.25}, "rVV10's_term_within_the_whole_eV": -1.02, "bader_charges_e": {"net_on_the_adsorbate's_atoms": -0.58, "at_its_closest_bonds_before_and_after": {"adsorbate Si (which had bonds to 2 H and 2 N)": [3.02, 2.14], "adsorbate H (which had bonds to 1 Si)": [-0.72, -0.61], "adsorbate N (which had bonds to 2 C and 1 Si)": [-1.55, -1.42], "surface W": [-0.06, 0.14]}}, "dipole_of_the_free_adsorbate_debye": 1.08, "work_function_clean_and_covered_eV": [4.99, 3.92], "d_band_centre_of_the_clean_site_from_the_fermi_level_eV": {"W": 0.01}, "other_relaxed_structures": [{"binding": "Its Si is bonded to 4 W of the surface; 2 of its H are each bonded to 1 W of the surface; 2 of its N are each bonded to 1 W of the surface.", "closest_bonds": ["adsorbate Si (which had bonds to 2 H and 2 N) to surface W, 2.49 Å", "adsorbate Si (which had bonds to 2 H and 2 N) to surface W, 2.51 Å"], "energy_from_the_same_zero_eV": -4.02}], "structure": {"about": "In Å, from the slab's nearest atom, with z along the outward normal.", "cell_ang": [[12.938, 0.0, 0.0], [-5.986, 11.47, 0.0], [0.0, 0.0, 31.0]], "adsorbate": ["Si -1.48 0.69 1.98", "H -2.92 1.56 1.81", "H -0.02 -0.15 1.81", "C -1.79 3.16 5.12", "C -1.42 2.94 3.66", "N -0.95 1.59 3.36", "C 0.20 1.13 4.14", "C 1.42 2.04 4.04", "H -2.57 2.48 5.44", "H -0.93 3.04 5.79", "H -2.16 4.18 5.25", "H -2.28 3.15 3.03", "H -0.66 3.68 3.37", "H -0.09 1.02 5.19", "H 0.48 0.14 3.79", "H 1.24 3.03 4.46", "H 1.72 2.17 2.99", "H 2.26 1.60 4.58", "C -3.61 -0.42 4.57", "C -3.69 -0.72 3.08", "N -2.38 -0.88 2.40", "C -1.56 -1.90 3.13", "C -2.22 -3.25 3.30", "H -3.28 -1.27 5.16", "H -4.61 -0.14 4.93", "H -2.94 0.42 4.77", "H -4.29 -1.62 2.90", "H -4.22 0.10 2.58", "H -0.62 -2.02 2.57", "H -1.29 -1.50 4.11", "H -3.06 -3.23 4.00", "H -2.64 -3.62 2.35", "H -1.49 -3.98 3.65"], "nearest_atoms_of_the_slab": ["W 0.00 0.00 0.00", "W -2.73 1.66 0.01", "W -2.56 -1.15 0.09", "W -2.34 -3.85 -0.02", "W 0.18 -2.76 -0.06", "W -5.26 0.53 -0.05", "W -5.06 -2.19 -0.04", "W -0.20 2.75 -0.02", "W 2.51 1.10 -0.04", "W -2.91 4.39 -0.03", "W 2.30 3.82 -0.03", "W -4.85 -4.92 -0.04", "W -5.43 3.28 -0.05", "W 2.69 -1.64 -0.05", "W -2.14 -6.57 -0.03", "W -0.41 5.46 -0.03"]}}, "as_the_other_functionals_relaxed_it": {"rev-vdW-DF2": {"lattice_longer_by_percent": 0.3, "bond_from_its_Si_to_W_ang": 2.54}, "vdW-DF2": {"lattice_longer_by_percent": 2.7, "bond_from_its_Si_to_W_ang": 2.62}}, "orbital_levels_from_the_vacuum_eV": {"about": "An empty level within 1.2 eV of the vacuum is left out.", "r²SCAN+rVV10": {"free_adsorbate": {"highest_filled": -4.99}}}, "runs_below": "They are those on the slab with its adsorbate, and any that ran out of memory. The references' had like inputs, and are left out with their warnings. The first steps were stopped after six on purpose, which the DFT code can call a failure.", "run_times": ["relaxations with a learned potential, and not DFT (117 atoms): 51 s on one shared H100.", "search for poses with the learned potential PET-MAD-S 1.6.0 and D3 (117 atoms): 2,461 s on 16 vCPUs (AMD EPYC).", "r²SCAN+rVV10 first steps from several poses in the DFT code, 3 runs (117 atoms): 1,616 to 2,469 s each on 8 vCPUs (AMD EPYC).", "r²SCAN+rVV10 relaxation, 5 runs (117 atoms): 243 to 1,915 s each on 8 vCPUs (AMD EPYC, Intel Xeon).", "r²SCAN+rVV10 single point, 3 runs (117 atoms): 324 to 934 s each on 16 vCPUs (AMD EPYC).", "rev-vdW-DF2 relaxation, 2 runs (117 atoms): 885 to 1,294 s each on 8 vCPUs (AMD EPYC).", "rev-vdW-DF2 single point, 2 runs (117 atoms): 97 to 120 s each on 16 vCPUs (AMD EPYC).", "run in the DFT code that needed more memory, 2 runs: 123 to 229 s each on 8 vCPUs (AMD EPYC, Intel Xeon).", "vdW-DF2 relaxation, 2 runs (117 atoms): 939 to 957 s each on 16 vCPUs (AMD EPYC).", "vdW-DF2 single point, 2 runs (117 atoms): 178 to 182 s each on 16 vCPUs (AMD EPYC)."]}